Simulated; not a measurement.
{"reaction": "Ti(tBu)(OMe)3 → Ti(OMe)3 + tBu", "what": "Loss of tBu from (tert-butyl)trimethoxotitanium as a radical, in the gas", "ligands": {"tBu": "tert-butyl", "OMe": "methoxo"}, "about": "Each species is calculated as one uncharged molecule in vacuum, in its lowest form found, whatever its form in a real solid, liquid or vapour. Molecules are chosen to fill series, and some have never been made.", "series": ["Loss of tBu from M(tBu)(OMe)3 as a radical, in the gas", "Loss of X from Ti(OMe)3X as a radical, in the gas", "Loss of tBu from Ti(tBu)Z3 as a radical, in the gas"], "method": {"program": "The DFT code, in Gaussian basis sets, with all electrons and scalar relativity (X2C).", "structures": "Shapes, conformers and spins were searched with the learned potential OrbMol-v2. The lowest few of each spin were then relaxed in PBE0-D3(BJ), which also gave the harmonic vibrations. That used x2c-TZVPPall on C and H, and the energies' basis on other atoms.", "energies": "Single points on those structures, each with a search for lower electronic states, in x2c-TZVPPall (quadruple zeta from K on) with added diffuse functions, and with no counterpoise correction. Open shells are unrestricted, and so is a singlet where that lowers it. Each species has the spin that is lowest in ωB97M-V, which is the main method. ωB97M(2) is a double hybrid. Its second-order term can fail badly for a partly filled d shell, above all in the first row.", "CCSD(T)": "On restricted Hartree–Fock orbitals, in x2c-TZVPPall, plus MP2's change on going to x2c-QZVPPall with added diffuse functions. Hf to Hg instead have cc-pwCVTZ-PP and cc-pwCVQZ-PP, with core potentials. The valence is correlated, with any shells just under it, and the rest is frozen. It isn't extrapolated to a complete basis.", "thermal_terms": "An ideal gas at 1 bar, of rigid rotors with PBE0-D3(BJ)'s unscaled harmonic vibrations. The entropy of modes under about 100 cm⁻¹ is damped by Grimme's formula. Only one conformer counts, so entropies and free energies of floppy molecules are rough. All the methods share these terms, and the spin–orbit shift.", "charges_and_bond_orders": "Intrinsic charges and spin populations come from the DFT code's own form of intrinsic atomic orbitals, and bond orders are Wiberg–Mayer indices in similar orbitals.", "spin_orbit_coupling": "Only degenerate radicals' first-order lowering is counted, from their PBE0 orbitals, or for a free atom from the DFT code's built-in PBE atom."}, "check_against_measurements": "On 30 measured transition metals' bond enthalpies (nearly all to F, Cl or methyl, and none of them to Zr or Hf), ωB97M-V is off by a mean of 18 kJ/mol (4.8%), and passes the marks that were set beforehand. Its changes between like molecules are 23% off, and 47 of the 49 clear ones have the right sign. The other methods' mean errors are PBE0-D3(BJ) 3.7%, r²SCAN-D4 6.2%, ωB97M(2) 5.3%, CCSD(T) 3.8% on 25. CCSD(T)'s leaves out 1 case with a free Cu atom or opposed spins, withheld by a rule made after this check showed that such values can be far off.", "check_of_the_search": "Of 139 random reactions that were searched again, with 2.5 times the effort and other random starts, 0 of 263 species and 2 of 32 saddles came out over 4 kJ/mol lower. The largest fall in a barrier was 41 kJ/mol (13%). The reaction enthalpies moved by a mean of 0.1 kJ/mol (0.04%). That leaves out 1 whose repeat hadn't ended.", "doubts": ["Some of these results are doubtful; see the notes after them."], "products_less_reactants": {"enthalpy_at_298_K_kJ_per_mol": {"ωB97M-V": 193.6, "PBE0-D3(BJ)": 189.7, "r²SCAN-D4": 199.3, "ωB97M(2)": 210.3, "CCSD(T)": 220.0}, "agreement": "The 5 values agree on its sign. They span 30 kJ/mol, or 16% of ωB97M-V's.", "its_parts_kJ_per_mol": {"ωB97M-V electronic energy": 202.1, "spin–orbit shift": 0.0, "PBE0-D3(BJ) zero-point energy": -10.7, "heating to 298 K": 2.1}, "PBE0-D3(BJ)_entropy_at_298_K_J_per_mol_K": 209, "ωB97M-V_Gibbs_energy_at_1_bar_kJ_per_mol": {"298 K": 131, "500 K": 87, "700 K": 44}, "D3(BJ)_dispersion's_part_of_PBE0's_value_kJ_per_mol": 24.0}, "the_broken_bond_in_PBE0-D3(BJ)": {"ligand": "tBu", "distances_Å": {"Ti–C": 2.094}, "bond_order": 0.78, "relaxed_force_constant_N_per_m": 183, "ligand's_intrinsic_charge_e": -0.3, "ligand's_Bader_charge_e": -0.4, "electronic_energy_to_part_the_unrelaxed_fragments_kJ_per_mol": 250, "their_relaxation_afterwards_kJ_per_mol": {"the rest": -21, "the ligand": -29}}, "ceilings_on_the_rate": {"method": "A rough ceiling, as no path was searched: the equilibrium constant, times the rate at which the two products would rejoin if every collision of hard spheres 5 Å across did so, and at most kT/h. A barrier to rejoining, a change of spin or the need to line up makes the real rate lower, perhaps by powers of ten. It's the forward rate alone, in the high-pressure limit, so a small molecule at a reactor's pressure can be far slower, and a surface far faster. The rates aren't checked against measurements, and an error of 10 kJ/mol changes one 8-fold at 300 °C. The methods share their entropies, whose error can be tenfold too, and isn't in the spread.", "200 °C": {"log10_of_the_rate_per_s": {"ωB97M-V": -0.5, "PBE0-D3(BJ)": -0.1, "r²SCAN-D4": -1.1, "ωB97M(2)": -2.4, "CCSD(T)": -3.4}, "spread_across_methods_in_powers_of_ten": 3.3, "in_ωB97M-V": {"set_by": "the products' parting", "ΔH_kJ_per_mol": 192, "log10_of_the_prefactor_of_exp(−ΔH/RT)_per_s": 20.6}}, "300 °C": {"log10_of_the_rate_per_s": {"ωB97M-V": 3.2, "PBE0-D3(BJ)": 3.6, "r²SCAN-D4": 2.7, "ωB97M(2)": 1.7, "CCSD(T)": 0.8}, "spread_across_methods_in_powers_of_ten": 2.8, "in_ωB97M-V": {"set_by": "the products' parting", "ΔH_kJ_per_mol": 190, "log10_of_the_prefactor_of_exp(−ΔH/RT)_per_s": 20.6}}, "400 °C": {"log10_of_the_rate_per_s": {"ωB97M-V": 5.8, "PBE0-D3(BJ)": 6.1, "r²SCAN-D4": 5.4, "ωB97M(2)": 4.5, "CCSD(T)": 3.8}, "spread_across_methods_in_powers_of_ten": 2.4, "in_ωB97M-V": {"set_by": "the products' parting", "ΔH_kJ_per_mol": 189, "log10_of_the_prefactor_of_exp(−ΔH/RT)_per_s": 20.5}}}, "species": [{"species": "Ti(tBu)(OMe)3", "name": "(tert-butyl)trimethoxotitanium", "formula": "C7H18O3Ti", "spin": "singlet", "starts_relaxed": {"by the learned potential": 32, "by DFT, until clearly higher": 1}, "in_PBE0-D3(BJ)": {"bonds_to_the_centre": [{"ligand": "tBu", "count": 1, "distances_Å": {"Ti–C": 2.094}, "bond_order": 0.78, "relaxed_force_constant_N_per_m": 183, "ligand's_intrinsic_charge_e": -0.3}, {"ligand": "OMe", "count": 3, "distances_Å": {"Ti–O": 1.785}, "bond_order": 0.98, "relaxed_force_constant_N_per_m": 358, "ligand's_intrinsic_charge_e": -0.37}], "angles_degrees": {"C–Ti–O": [104], "O–Ti–O": [114]}, "centre's_charge_e": {"intrinsic": 1.42, "Bader": 2.17}, "dipole_moment_D": 1.6, "highest_filled_level_eV": -6.17, "orbital_gap_eV": 5.74, "zero_point_energy_kJ_per_mol": 642.6, "entropy_at_298_K_J_per_mol_K": 572, "strongest_harmonic_infrared_bands_[cm⁻¹,km/mol]": [[644, 278], [1204, 1176], [1240, 191], [2986, 266], [3007, 305]], "atoms_Å": "Ti 0.000 0.000 0.000; C -1.195 -2.478 1.054; C -1.647 -1.061 0.737; C -2.725 -1.068 -0.336; C -2.142 -0.360 1.992; H -2.039 -3.076 1.429; H -0.421 -2.496 1.825; H -0.803 -2.989 0.171; H -3.618 -1.604 0.019; H -2.390 -1.569 -1.248; H -3.040 -0.056 -0.604; H -3.000 -0.899 2.421; H -2.473 0.661 1.786; H -1.369 -0.313 2.764; C 0.597 -1.053 -2.848; O 0.464 -0.891 -1.476; H 0.338 -0.134 -3.385; H -0.061 -1.854 -3.200; H 1.627 -1.323 -3.102; C -0.764 2.999 -0.050; O -0.641 1.639 -0.302; H -1.783 3.231 0.277; H -0.558 3.574 -0.958; H -0.069 3.324 0.731; C 2.381 -0.520 1.908; O 1.199 -0.089 1.320; H 2.971 0.336 2.250; H 2.162 -1.153 2.774; H 2.987 -1.099 1.204"}}, {"species": "Ti(OMe)3", "name": "trimethoxotitanium", "formula": "C3H9O3Ti", "spin": "doublet", "⟨S²⟩_in_ωB97M-V": 0.752, "starts_relaxed": {"by the learned potential": 32, "by DFT, until clearly higher": 1}, "in_PBE0-D3(BJ)": {"bonds_to_the_centre": [{"ligand": "OMe", "count": 3, "distances_Å": {"Ti–O": 1.791}, "bond_order": 0.95, "relaxed_force_constant_N_per_m": 405, "ligand's_intrinsic_charge_e": -0.42}], "angles_degrees": {"O–Ti–O": [120]}, "centre's_charge_e": {"intrinsic": 1.25, "Bader": 1.92}, "centre's_intrinsic_spin_population": 1.07, "dipole_moment_D": 0.03, "highest_filled_level_eV": -5.28, "orbital_gap_eV": 4.35, "zero_point_energy_kJ_per_mol": 325.9, "entropy_at_298_K_J_per_mol_K": 468, "strongest_harmonic_infrared_bands_[cm⁻¹,km/mol]": [[206, 29], [620, 308], [1226, 1595], [3004, 346], [3072, 224]], "atoms_Å": "Ti 0.000 0.000 0.000; C -2.949 -1.004 0.613; O -1.660 -0.564 0.366; H -2.949 -1.786 1.380; H -3.402 -1.415 -0.295; H -3.578 -0.181 0.968; C 1.342 -0.716 -2.787; O 0.753 -0.405 -1.573; H 0.824 -1.552 -3.268; H 2.392 -0.996 -2.649; H 1.306 0.144 -3.464; C 1.593 1.722 2.140; O 0.903 0.973 1.202; H 1.479 2.792 1.937; H 2.661 1.483 2.119; H 1.217 1.525 3.150"}}, {"species": "tBu", "name": "tert-butyl radical", "formula": "C4H9", "smiles": "C[C](C)C", "spin": "doublet", "⟨S²⟩_in_ωB97M-V": 0.754}], "notes_on_the_results": {"doubts": ["ωB97M-V's reaction energy is 26 kJ/mol below CCSD(T)'s 229 (both electronic), so the main value is unsure."]}, "run_times": ["search over shapes, conformers and spins, with the learned potential OrbMol-v2, 3 runs (13 to 29 atoms): 9 to 274 s each on 4 vCPUs (AMD EPYC).", "PBE0-D3(BJ) relaxations and vibrations, in the DFT code (29 atoms): 215 s on 16 vCPUs (AMD EPYC).", "single points in four functionals, with PBE0's charges and bond orders, in the DFT code (29 atoms): 195 s on 16 vCPUs (AMD EPYC).", "PBE0-D3(BJ) relaxations and vibrations, in the DFT code (16 atoms): 177 s on 8 vCPUs (AMD EPYC).", "single points in four functionals, with PBE0's charges and bond orders, in the DFT code (16 atoms): 165 s on 8 vCPUs (AMD EPYC).", "PBE0-D3(BJ) relaxations and vibrations, in the DFT code (13 atoms): 42 s on 4 vCPUs (AMD EPYC).", "single points in four functionals, with PBE0's charges and bond orders, in the DFT code (13 atoms): 39 s on 4 vCPUs (AMD EPYC).", "CCSD(T) in a triple-zeta basis, and MP2 in a quadruple-zeta one, in the DFT code (29 atoms): 54 s on one H200.", "CCSD(T) in a triple-zeta basis, and MP2 in a quadruple-zeta one, in the DFT code, in which at least one calculation stopped for want of memory (16 atoms): 215 s on 16 vCPUs (AMD EPYC).", "CCSD(T) in a triple-zeta basis, and MP2 in a quadruple-zeta one, in the DFT code (16 atoms): 926 s on 32 vCPUs (AMD EPYC).", "CCSD(T) in a triple-zeta basis, and MP2 in a quadruple-zeta one, in the DFT code (13 atoms): 83 s on 8 vCPUs (AMD EPYC).", "PBE0-D3(BJ) single points of the two unrelaxed fragments, in the DFT code (16 atoms): 15 s on 8 vCPUs (AMD EPYC)."]}